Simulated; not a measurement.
{"formula": "BiGaO3", "space_group": "Pcca", "property": "point defect", "of": {"defect": "O vacancy", "site": ["O", "4c", 0, 0.3624, 0.25]}, "method": {"name": "DD-RSH-CAM supercell at one k-point, with the atoms held where r²SCAN left them after a search in PBEsol, and corrected for its size", "program": "VASP 6.6.1, with our DFT code for the band gap and the permittivities, and pydefect 0.10.1 for the correction", "known_error": "Seven anion vacancies' levels were 0.2 eV from measured ones on average."}, "notes": ["In our tests on nine oxides of Zn, Cd or main-group metals, DD-RSH-CAM's gap was always wider than the measured one, by 0.7 eV on average. So this gap may be too wide, and levels may lie nearer one edge or both than is given.", "The remaining notes are on the crystal's structure and ground state.", "The measured crystal that matches it was made under high pressure, and may be only metastable at normal pressure.", "With spin–orbit coupling a gap in r²SCAN is usually too narrow, so it needn't be nearer the real one than the gap without."], "caution": "Some of these results are doubtful; see the notes after them.", "values": {"host_band_gap_eV": 3.88, "stable_charges": [2, 0], "further_charges_may_be_stable": true, "transition_levels": [{"charges": "+2/0", "above_valence_band_eV": 3.51, "below_conduction_band_eV": 0.36}]}, "structure": {"cell": {"a": 5.433, "b": 5.14, "c": 9.969}, "sites": [["Bi", "4d", 0.25, 0, 0.1106], ["Ga", "4e", 0.25, 0.5, 0.3573], ["O", "4c", 0, 0.3624, 0.25], ["O", "8f", 0.0973, 0.2311, 0.9479]], "relaxed_in": "r²SCAN", "starting_structure": "a measured one from the Crystallography Open Database"}, "ground_state": {"method": "r²SCAN", "program": "our DFT code", "energy_above_hull_meV_per_atom": 16, "magnetic_order": "none"}, "notes_on_the_results": {"notes": ["The perfect crystal gains by a distortion that a defect or a carrier set off in another calculation, so it is probably unstable at 0 K, and these numbers are for the undistorted form.", "Charges from +2 to 0 were calculated, in a supercell of 80 atoms whose images lie 10.9 Å apart. There, at one mean-value k-point, away from Γ, VASP relaxed eight defect structures with PBEsol, and then, with r²SCAN, the best at each charge that the defect held. A relaxation stops, often at its first step in the second functional, once it is predicted to gain under 4 meV more in the first or 8 meV in the second, and that gain is counted. One that runs out of steps may have up to 50 meV left. The size correction (after Kumagai and Oba) uses a static permittivity of 13 to 61 by axis. Of two sites it is on the one that is lowest at a charge of +2, by 0.77 eV in PBEsol. Its other charges were started only there, and on another site its levels may differ.", "VASP then ran DD-RSH-CAM on two of the defect's structures and on the perfect cell, with the atoms held. Those are the states that were stable in r²SCAN or might become so, and the hybrid hasn't tested any other charge. The valence-band top is the perfect cell's highest level, moved by r²SCAN's step from its k-point to the true top, and the gap of 3.9 eV is DD-RSH-CAM's by our DFT code. These values leave out spin–orbit coupling, which narrows the ground state's gap by 0.19 eV. DD-RSH-CAM's share of exact exchange falls from 100% at short range to 21% at long range, which is the inverse of the crystal's electronic permittivity, and is half way between at 0.4 Å.", "As the Fermi level rises through the gap, the defect's charge goes from +2 to 0. (+2/0) lies 3.51 eV above the valence-band top and 0.36 eV below the conduction-band bottom. It takes more than one electron at once (negative U), and there the charge +1 lies 0.33 eV higher by a hydrogen-like estimate. No negative state was found to be stable in the gap.", "Counting from the valence-band top, the study from r²SCAN's energies, in HSE06's gap of 3.1 eV, has (+2/0) at 2.82 eV. That puts (+2/0) 0.29 eV below HSE06's conduction-band bottom.", "At a charge of +2, its 2 nearest Ga (at first 1.87 Å away) move about 0.85 Å outwards. At a charge of 0, its 2 nearest Ga (at first 1.87 Å away) move about 0.3 Å inwards.", "No run was made at a negative charge, since the search stops where PBEsol shows no level of the defect's own for more electrons, so such a state isn't ruled out.", "The remaining notes are on the crystal's structure and ground state.", "Only estimates put some other structures of this formula higher, so one may still be lower. They rest partly on a stored DFT result in our DFT code's r²SCAN+rVV10, shifted by a fit to the scale of our DFT code's r²SCAN, and partly on a structure that a learned potential relaxed, and DFT didn't.", "Without spin–orbit coupling, a wide gap in r²SCAN of an oxide of Bi is typically within about 10% of the measured edge of absorption."]}, "run_times": {"this_property": ["Our DFT code, r²SCAN DFPT permittivity and Born charges with their ground state (20 atoms, 72 k-points, further k-points of its own for the field's response): 23 s on 16 vCPUs (AMD EPYC).", "Our DFT code, RPA@r²SCAN dielectric matrix at one q-point with its ground state (20 atoms, 4 k-points, 1,161 empty bands, 150 eV screening cutoff): 38 s on 16 vCPUs (AMD EPYC).", "Our DFT code, DD-RSH-CAM single point (20 atoms, 54 k-points): 92 s on 16 vCPUs (AMD EPYC).", "Our DFT code, DD-RSH-CAM's screened stand-in single point with band energies (20 atoms, 54 k-points, bands at 2 k-points): 2.1 min on 16 vCPUs (AMD EPYC).", "Our DFT code, r²SCAN single point (20 atoms, 36 k-points): 12 s on 4 vCPUs (Intel Xeon Platinum 8259CL).", "Our DFT code, HSE06 single point with band energies (20 atoms, 54 k-points, bands at 2 k-points): 89 s on 16 vCPUs (AMD EPYC).", "Our DFT code, r²SCAN single point with band energies (20 atoms, 64 k-points, bands at 4 k-points): 13 s on 4 vCPUs (AMD EPYC).", "Our DFT code, r²SCAN DFPT Γ-point phonons, permittivity and Born charges with their ground state (20 atoms, 72 k-points, further k-points of its own for the field's response): 4.6 min on 4 vCPUs (Intel Xeon 6975P-C).", "Our DFT code, r²SCAN DFPT Γ-point phonons with their ground state (20 atoms, 216 k-points): 2.4 min on 16 vCPUs (Intel Xeon).", "pydefect, finite-size charge corrections, 7 runs: 2 to 3 s each on 4 vCPUs (AMD EPYC), summing to 18 s.", "Its runs, timed or not, include those on the perfect crystal, and the semilocal search for the defect's structures."]}}